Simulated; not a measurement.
{"series": "Binding of CN⁻, to give Fe(III) with n × cyanide, at a net charge of +3 − n", "what_changes": "the number of ligands, n", "about": "These values are gathered from the members' own records, and the series may have further members that aren't given here. A pair of members is compared in the methods that have both. The methods disagree on it if two put it in opposite orders, each by more than any stated margin, and it's otherwise too close to tell if one is within that margin. Signs are counted likewise. A percentage is null where the mean size is within the margin. Agreement between methods doesn't show that they're right.", "quantities": [{"quantity": "log₁₀ K of binding, with 12 outer waters", "methods_and_checks": ["Single points in def2-TZVPD and SMD water, with any CCSD(T) in a local approximation (DLPNO) and near its basis limit, on B3LYP-D4's structures and vibrations of the lowest forms that a learned potential proposed, at 25 °C. Any CCSD(T) has ωB97M-V's outer waters. All methods share their arrangements, which scatter by about 6 kJ/mol a solute, so small differences between members may be chance. Against 553 binding constants that were measured, or follow from measured constants, ωB97M-V's values with 12 outer waters were 2.5 powers of ten off on average (50% of their mean size), with a mean error of +1.8. The other methods' average misses were: PBE0-D3(BJ) 3.3, r²SCAN-D4 2.9, CCSD(T) 2.5 (on 131). Between like-charged cases that differ only in the ion or the ligand, the 2741 changes were off by 67% of their measured mean size, and 92% of the 1754 of a power of ten or more had the right sign. Within one oxidation state, the 2708 changes were off by 67% of their measured mean size, and 92% of the 1736 of a power of ten or more had the right sign. The check of ωB97M-V, whose marks were 2 powers of ten, 50% and 85%, was missed."], "members": [{"member": "n = 1", "note": "[Fe(H₂O)₆]³⁺ + CN⁻ ⇌ [Fe(CN)(H₂O)₅]²⁺ + H₂O. Its record lists a doubt.", "ωB97M-V": 6.9, "PBE0-D3(BJ)": 7.0, "r²SCAN-D4": 6.9}, {"member": "n = 2", "note": "[Fe(CN)(H₂O)₅]²⁺ + CN⁻ ⇌ [Fe(CN)₂(H₂O)₄]⁺ + H₂O. Its record lists a doubt.", "ωB97M-V": 4.9, "PBE0-D3(BJ)": 1.5, "r²SCAN-D4": 9.3}, {"member": "n = 3", "note": "[Fe(CN)₂(H₂O)₄]⁺ + CN⁻ ⇌ [Fe(CN)₃(H₂O)₃] + H₂O.", "ωB97M-V": 10.1, "PBE0-D3(BJ)": 12.1, "r²SCAN-D4": 12.5}, {"member": "n = 4", "note": "[Fe(CN)₃(H₂O)₃] + CN⁻ ⇌ [Fe(CN)₄(H₂O)₂]⁻ + H₂O.", "ωB97M-V": 7.7, "PBE0-D3(BJ)": 9.4, "r²SCAN-D4": 9.8}, {"member": "n = 5", "note": "[Fe(CN)₄(H₂O)₂]⁻ + CN⁻ ⇌ [Fe(CN)₅(H₂O)]²⁻ + H₂O.", "ωB97M-V": 10.6, "PBE0-D3(BJ)": 11.9, "r²SCAN-D4": 11.4}, {"member": "n = 6", "note": "[Fe(CN)₅(H₂O)]²⁻ + CN⁻ ⇌ [Fe(CN)₆]³⁻ + H₂O. Its record lists a doubt.", "ωB97M-V": 6.8, "PBE0-D3(BJ)": 9.0, "r²SCAN-D4": 7.2}], "agreement": {"margin": 0.5, "all methods": {"on_each_member's_sign": {"agree": 6, "disagree": 0}, "on_each_pair's_order": {"agree": 9, "disagree": 2, "too_close_to_tell": 4}}, "PBE0-D3(BJ) against ωB97M-V": {"on_each_member's_sign": {"agree": 6, "disagree": 0}, "on_each_pair's_order": {"agree": 12, "disagree": 0, "too_close_to_tell": 3}, "mean_difference": 0.65, "mean_absolute_difference_as_percent_of_the_mean_size": 22.8, "mean_absolute_difference_in_changes_between_members_as_percent_of_their_mean_size": 87.0}, "r²SCAN-D4 against ωB97M-V": {"on_each_member's_sign": {"agree": 6, "disagree": 0}, "on_each_pair's_order": {"agree": 10, "disagree": 2, "too_close_to_tell": 3}, "mean_difference": 1.68, "mean_absolute_difference_as_percent_of_the_mean_size": 21.5, "mean_absolute_difference_in_changes_between_members_as_percent_of_their_mean_size": 74.7}}}, {"quantity": "log₁₀ K of binding, with no outer waters", "methods_and_checks": ["Single points in def2-TZVPD and SMD water, with any CCSD(T) in a local approximation (DLPNO) and near its basis limit, on B3LYP-D4's structures and vibrations of the lowest forms that a learned potential proposed, at 25 °C. Each species' form was chosen by ωB97M-V, allowing for outer waters, and so needn't be its lowest without them, or in another method. Against 553 binding constants that were measured, or follow from measured constants, ωB97M-V's values with no outer waters were 9.3 powers of ten off on average (185% of their mean size), with a mean error of +9.3. The other methods' average misses were: PBE0-D3(BJ) 10.0, r²SCAN-D4 10.1, LC-ωPBE-D3(BJ) 10.4, CCSD(T) 9.1 (on 188). Between like-charged cases that differ only in the ion or the ligand, the 2741 changes were off by 121% of their measured mean size, and 93% of the 1754 of a power of ten or more had the right sign. Within one oxidation state, the 2708 changes were off by 120% of their measured mean size, and 93% of the 1736 of a power of ten or more had the right sign. The check of ωB97M-V, whose marks were 2 powers of ten, 50% and 85%, was missed."], "members": [{"member": "n = 1", "note": "[Fe(H₂O)₆]³⁺ + CN⁻ ⇌ [Fe(CN)(H₂O)₅]²⁺ + H₂O. Its record lists a doubt.", "ωB97M-V": 12.5, "PBE0-D3(BJ)": 14.3, "r²SCAN-D4": 13.6, "LC-ωPBE-D3(BJ)": 14.3}, {"member": "n = 2", "note": "[Fe(CN)(H₂O)₅]²⁺ + CN⁻ ⇌ [Fe(CN)₂(H₂O)₄]⁺ + H₂O. Its record lists a doubt.", "ωB97M-V": 10.1, "PBE0-D3(BJ)": 7.9, "r²SCAN-D4": 14.9, "LC-ωPBE-D3(BJ)": 16.2}, {"member": "n = 3", "note": "[Fe(CN)₂(H₂O)₄]⁺ + CN⁻ ⇌ [Fe(CN)₃(H₂O)₃] + H₂O.", "ωB97M-V": 17.6, "PBE0-D3(BJ)": 20.1, "r²SCAN-D4": 20.5, "LC-ωPBE-D3(BJ)": 20.7}, {"member": "n = 4", "note": "[Fe(CN)₃(H₂O)₃] + CN⁻ ⇌ [Fe(CN)₄(H₂O)₂]⁻ + H₂O.", "ωB97M-V": 13.9, "PBE0-D3(BJ)": 16.1, "r²SCAN-D4": 15.8, "LC-ωPBE-D3(BJ)": 16.6}, {"member": "n = 5", "note": "[Fe(CN)₄(H₂O)₂]⁻ + CN⁻ ⇌ [Fe(CN)₅(H₂O)]²⁻ + H₂O.", "ωB97M-V": 13.8, "PBE0-D3(BJ)": 16.1, "r²SCAN-D4": 15.9, "LC-ωPBE-D3(BJ)": 16.6}, {"member": "n = 6", "note": "[Fe(CN)₅(H₂O)]²⁻ + CN⁻ ⇌ [Fe(CN)₆]³⁻ + H₂O. Its record lists a doubt.", "ωB97M-V": 11.7, "PBE0-D3(BJ)": 14.3, "r²SCAN-D4": 14.3, "LC-ωPBE-D3(BJ)": 14.9}], "agreement": {"margin": 0.5, "all methods": {"on_each_member's_sign": {"agree": 6, "disagree": 0}, "on_each_pair's_order": {"agree": 9, "disagree": 3, "too_close_to_tell": 3}}, "PBE0-D3(BJ) against ωB97M-V": {"on_each_member's_sign": {"agree": 6, "disagree": 0}, "on_each_pair's_order": {"agree": 13, "disagree": 0, "too_close_to_tell": 2}, "mean_difference": 1.53, "mean_absolute_difference_as_percent_of_the_mean_size": 17.1, "mean_absolute_difference_in_changes_between_members_as_percent_of_their_mean_size": 57.7}, "r²SCAN-D4 against ωB97M-V": {"on_each_member's_sign": {"agree": 6, "disagree": 0}, "on_each_pair's_order": {"agree": 11, "disagree": 3, "too_close_to_tell": 1}, "mean_difference": 2.57, "mean_absolute_difference_as_percent_of_the_mean_size": 19.3, "mean_absolute_difference_in_changes_between_members_as_percent_of_their_mean_size": 48.5}, "LC-ωPBE-D3(BJ) against ωB97M-V": {"on_each_member's_sign": {"agree": 6, "disagree": 0}, "on_each_pair's_order": {"agree": 9, "disagree": 3, "too_close_to_tell": 3}, "mean_difference": 3.28, "mean_absolute_difference_as_percent_of_the_mean_size": 24.7, "mean_absolute_difference_in_changes_between_members_as_percent_of_their_mean_size": 51.3}}}, {"quantity": "the product's shortest bond from the centre to that ligand, in Å", "methods_and_checks": ["B3LYP-D4 in C-PCM water, with no outer waters. Each species' form was chosen by ωB97M-V, allowing for outer waters, and so needn't be its lowest without them, or in another method."], "members": [{"member": "n = 1", "note": "In [Fe(CN)(H₂O)₅]²⁺.", "B3LYP-D4": 2.087}, {"member": "n = 2", "note": "In [Fe(CN)₂(H₂O)₄]⁺.", "B3LYP-D4": 1.917}, {"member": "n = 3", "note": "In [Fe(CN)₃(H₂O)₃].", "B3LYP-D4": 1.912}, {"member": "n = 4", "note": "In [Fe(CN)₄(H₂O)₂]⁻.", "B3LYP-D4": 1.914}, {"member": "n = 5", "note": "In [Fe(CN)₅(H₂O)]²⁻.", "B3LYP-D4": 1.917}, {"member": "n = 6", "note": "In [Fe(CN)₆]³⁻.", "B3LYP-D4": 1.96}]}]}